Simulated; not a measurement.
{"formula": "Sr2NbN3", "space_group": "C2/c", "property": "point defect", "of": {"defect": "interstitial N"}, "method": {"name": "r²SCAN supercell at one k-point, searched from several starting structures in PBEsol, corrected for its size, and set against HSE06's band edges", "program": "VASP 6.6.1, with our DFT code for the band edges and the permittivity, and pydefect 0.10.1 for the correction"}, "notes": ["Charges from +3 to −3 were calculated, in a supercell of 72 atoms whose images lie 10.6 Å apart. There, at one mean-value k-point, away from Γ, VASP relaxed 25 defect structures with PBEsol, and then, with r²SCAN, the best at each charge that the defect held. A relaxation stops, often at its first step in the second functional, once it is predicted to gain under 4 meV more in the first or 8 meV in the second, and that gain is counted. One that runs out of steps may have up to 50 meV left. The size correction (after Kumagai and Oba) uses a static permittivity of 13.2 to 16.3 by axis.", "N₂ is taken as no richer than at 1000 K and 1 bar, and all else is at 0 K.", "The remaining notes are on the crystal's structure and ground state.", "The gap in r²SCAN is typically 20 to 30% too narrow, by our tests."], "caution": "The crystal's structure or ground state is in some doubt; see the notes after the results.", "values": {"host_band_gap_eV": 3.36, "stable_charges": [3, 1, 0, -1, -3], "further_charges_may_be_stable": true, "transition_levels": [{"charges": "+3/+1", "above_valence_band_eV": 0.34, "below_conduction_band_eV": 3.02}, {"charges": "+1/0", "above_valence_band_eV": 1.1, "below_conduction_band_eV": 2.26}, {"charges": "0/-1", "above_valence_band_eV": 2.25, "below_conduction_band_eV": 1.11}, {"charges": "-1/-3", "above_valence_band_eV": 3.19, "below_conduction_band_eV": 0.17}], "formation_energy_with_fermi_level_at_valence_band_top_eV": {"+3": -0.01, "+2": 0.34, "+1": 0.67, "0": 1.77, "-1": 4.02, "-2": 7.72, "-3": 10.39}, "formation_energy_with_fermi_level_in_mid_gap_eV": 1.77, "growth_for_these_energies": {"favours_the_defect": "most", "chemical_potentials_from_elements_at_0_K_eV": {"N": -1.03}, "in_equilibrium_with": ["N₂ gas at 1000 K and 1 bar"]}, "opposite_growth": {"chemical_potentials_from_elements_at_0_K_eV": {"N": -2.47}, "in_equilibrium_with": ["elemental Sr", "solid Nb₂N from the Materials Project"], "adds_to_formation_energy_eV": 1.44}, "unpaired_electrons": {"+3": 0, "+1": 0, "0": 1, "-1": 0, "-3": 0}, "capture_of_a_carrier": {"charge_before": -1, "captures": "hole", "zero_phonon_line_eV": 2.25, "relaxation_energy_eV": 0.64, "mean_phonon_energy_meV": 77, "huang_rhys_factor": 8.4, "classical_barrier_to_nonradiative_capture_eV": 1.0, "emission_peak_if_radiative_eV": 1.6, "emission_width_at_300_K_eV": 0.55}}, "structure": {"cell": {"a": 6.022, "b": 11.237, "c": 12.567, "beta": 92.53}, "sites": [["Sr", "8f", 0.2301, 0.1157, 0.4227], ["Sr", "8f", 0.2414, 0.2017, 0.8578], ["Nb", "8f", 0.2333, 0.4987, 0.3368], ["N", "4e", 0, 0.5874, 0.25], ["N", "4e", 0, 0.998, 0.25], ["N", "8f", 0.1669, 0.338, 0.3749], ["N", "8f", 0.2097, 0.0929, 0.0406]], "relaxed_in": "r²SCAN", "starting_structure": "a calculated one from the Materials Project"}, "ground_state": {"method": "r²SCAN", "program": "our DFT code", "energy_above_hull_meV_per_atom": 0, "magnetic_order": "none"}, "notes_on_the_results": {"notes": ["Aligned by the mean electrostatic potential, HSE06's valence-band top lies 0.47 eV below r²SCAN's, and its conduction-band bottom 0.20 eV above r²SCAN's, whose gap is 2.68 eV with the supercell's settings. Unless it is said below, a deep level stays put while those edges move, so its depth changes by that edge's shift.", "The level (+3/+1) takes more than one electron at once, but there the charge +2 lies 0.00 eV higher, so near that a negative U isn't shown. The level (−1/−3) takes more than one electron at once (negative U), and there the charge −2 lies 0.52 eV higher.", "At a charge of −3, it has 2 Nb at 1.95 to 2.11 Å and 2 Sr at 2.30 to 2.42 Å, and one N atom has moved 0.9 Å away from it. At a charge of −1, it has 1 N at 1.45 Å. At a charge of 0, with one unpaired electron and 80% of the atoms' spin on two N, it has 1 N at 1.35 Å. At a charge of +1, it has 1 N at 1.28 Å. At a charge of +3, it has 2 N at 1.34 Å, and 2 N atoms have moved 0.6 to 0.7 Å towards it.", "From its element at 0 K, whatever else that would form, it costs 1.03 eV less.", "At a charge of −1 the defect can capture a hole from the valence-band top, which frees 2.25 eV. The atoms then move, by 2.2 amu^½ Å in mass-weighted distance, and give 0.64 eV to phonons, so the emission peaks at 1.60 eV. Of that relaxation, 0.19 eV is the correction for the cell's size, mostly for the ions' polarisation beyond it. The motion and its forces are only those within the cell. By the forces that set off that motion, the phonons' mean energy is 77 meV, and so the Huang–Rhys factor is 8.4. That makes the band 0.52 eV wide at half its height in the cold, and 0.55 eV at 300 K. The two states' parabolas cross 1.00 eV up, which is the classical barrier to capture without light. Any error in HSE06's gap passes into these energies. Stiff modes rule the phonons' mean energy, so the Huang–Rhys factor is a lower bound. In our tests in GaN, this method's emission peaks were 0.15 to 0.9 eV too low.", "That near the conduction-band bottom, and at so high a charge, (−1/−3) may not lie in the gap at all, given the error of the correction for the cell's size. The search stops at a charge of +3, though the defect has more electrons to lose. So a level may be missing, and the formation energy too high where the Fermi level is low.", "The level (+3/+1) lies inside r²SCAN's own valence band, and would leave the gap if it moved with that edge to HSE06's. The level (−1/−3) lies inside r²SCAN's own conduction band, and would leave the gap if it moved with that edge to HSE06's. By this method, the last electron at a charge of −3 is bound hardly more deeply, if at all, than one that traps itself in the perfect crystal, which gains perhaps 0.20 eV with its self-interaction avoided. So it may belong or pass to the host, and that charge may not be stable. Each charge's spin was chosen at a k-point that splits degenerate levels, and in PBEsol unless another came close there, so a higher one may be the true one. Only its likeliest places were calculated, so a lower one may have been missed. Only the nearest neighbours are listed, so longer bonds may be left out. HSE06 often makes so wide a gap too narrow, by a few tenths of an eV or, in the widest, by over 2 eV, so levels may lie further from one edge or both than is given, and one just inside the true gap may be missed. The edges' error also passes into the formation energies of charged states, and of those with a shallow or localised carrier.", "The remaining notes are on the crystal's structure and ground state.", "Learned potentials relaxed some other structures of this formula and put them higher, and DFT didn't calculate them, so one may still be lower."], "on_the_method": {"known_error": "This sort of defect wasn't checked systematically, but donors' levels deeper than 0.1 eV were 0.4 eV from measured ones on average, and anion vacancies' 0.6 eV; formation energies were 0.5 eV off for Schottky and Frenkel pairs, nearly all in halides, and a like calculation of neutral oxygen vacancies was 0.8 eV off."}}, "run_times": {"this_property": ["Our DFT code, r²SCAN single point (24 atoms, 24 k-points): 12 s on 4 vCPUs (AMD EPYC).", "Our DFT code, HSE06 single point with band energies (24 atoms, 24 k-points, bands at 6 k-points): 3.8 min on 16 vCPUs (AMD EPYC).", "Our DFT code, r²SCAN single point with band energies (24 atoms, 50 k-points, bands at 4 k-points): 10 s on 16 vCPUs (AMD EPYC).", "Our DFT code, r²SCAN DFPT Γ-point phonons, permittivity and Born charges with their ground state (24 atoms, 40 k-points, further k-points of its own for the field's response): 2.0 min on 16 vCPUs (AMD EPYC).", "pydefect, finite-size charge corrections, 37 runs: 2 to 6 s each on 4 vCPUs (AMD EPYC), summing to 1.8 min.", "Its runs, timed or not, include those on the perfect crystal, and any on an element, but not those behind its hull of competing phases."]}}